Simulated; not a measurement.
{"formula": "K3ScU2Se6", "space_group": "C2/m", "property": "relaxed structure and formation energy", "method": {"name": "r²SCAN+rVV10", "program": "dft", "known_error": "On compounds of Pa to Cm in our tests, with or without rVV10, it missed over 50 measured formation enthalpies by 0.07 to 0.08 eV per atom and 147 volumes by 2.2% on average. Its competing phases and elements may have used any of our builds. Put on one zero, their energies agreed within 0.13 meV per atom in nine of ten, but about one magnetic run in fifty ended in another state."}, "notes": ["A learned potential took the relaxation's first steps, and DFT finished it. No distortion of lower symmetry was looked for, except any that an order of spins or orbitals brings, so the crystal may be unstable against one.", "The values with spin–orbit coupling rest on a further run, with no atom moved and the spins started along c. All the others leave it out. With Pa to Cm we haven't tested the coupling's effect on the formation energy against measurement, and it can differ much between functionals and between programs.", "The hull is built from a list of measured and predicted phases of these elements, in the same method. Most of those were relaxed by a learned potential and then loosely by DFT, which in a few left the potential's cell as it was.", "In our tests the cohesive energies of 22 transition metals missed by 0.4 eV per atom on average, and a compound carries its elements' errors in proportion.", "In our tests the cohesive energies of Th to Cm missed by up to 1 eV per atom.", "A label such as K1 counts that element's sites, in the structure's order.", "The formation energy is relative to bcc K, hcp Sc (ferromagnetic in r²SCAN+rVV10, unlike the real metal; the moments lower that metal by about 40 meV per Sc atom), α-U and trigonal Se.", "Our list of phases has no other structure of this formula, so none was compared.", "A partly filled 5f shell has several states in r²SCAN, and a calculation can end in one that is up to 0.1 eV per atom above the lowest, with another gap and another ranking of the magnetic orders.", "The moments on uranium are the spins alone, without the orbital moment, which opposes the spin and is usually as large or larger. The real moments on uranium, and their order, may be quite different, or they may vanish.", "Uranium has no stable isotope, so this crystal is radioactive.", "With spin–orbit coupling a gap in r²SCAN+rVV10 is usually too narrow, so it needn't be nearer the real one than the gap without.", "r²SCAN+rVV10 can choose the wrong magnetic order, or give one to a crystal that really has none."], "caution": "Some of these results are doubtful; see the notes after them.", "structure": {"cell": {"a": 7.264, "b": 12.597, "c": 7.946, "beta": 107.81}, "sites": [["K", "2a", 0, 0, 0], ["K", "4g", 0, 0.3303, 0], ["Sc", "2d", 0, 0.5, 0.5], ["U", "4h", 0, 0.1665, 0.5], ["Se", "4i", 0.254, 0, 0.7082], ["Se", "8j", 0.2272, 0.3421, 0.7076]], "relaxed_in": "r²SCAN+rVV10", "before_relaxation": {"source": "a calculated one from the Alexandria database", "space_group": "C2/m", "cell": {"a": 7.184, "b": 12.444, "c": 8.09, "beta": 107.24}, "sites": [["K", "2a", 0, 0, 0], ["K", "4g", 0, 0.3319, 0], ["Sc", "2d", 0, 0.5, 0.5], ["U", "4h", 0, 0.1666, 0.5], ["Se", "4i", 0.2461, 0, 0.7046], ["Se", "8j", 0.2292, 0.3389, 0.7044]]}}, "values": {"formation_energy_eV_per_atom": -1.706, "energy_above_hull_meV_per_atom": 11, "cohesive_energy_eV_per_atom": 4.64, "band_gap_eV": 0.12, "gap_is_direct": true, "least_direct_gap_eV": 0.12, "density_g_per_cm3": 5.34, "volume_Å3_per_atom": 28.84, "magnetic_order": "ferromagnetic", "kind_of_order_is_decided_in_this_method": false, "net_moment_μB_per_formula_unit": 6.0, "formation_energy_with_spin_orbit_eV_per_atom": -1.688, "band_gap_with_spin_orbit_eV": 0.0, "dimensions_of_bonding": 3, "is_polar": false, "nearest_neighbours_Å": {"Sc–Se": 2.78, "U–Se": 2.94, "K–Se": 3.23}, "neighbours": {"K1": "6 Se (4 at 3.23 and 2 at 3.38 Å) [KSe₆ octahedron, angles 76 to 104°]", "K2": "6 Se (2 at 3.24, 2 at 3.26 and 2 at 3.35 Å) [KSe₆ octahedron, angles 75 to 102°]", "Sc": "6 Se at 2.78 Å [ScSe₆ octahedron]", "U": "6 Se at 2.94 Å [USe₆ octahedron, angles 83 to 94°]", "Se1": "1 Sc at 2.78 Å, 2 U at 2.94 Å and 3 K (2 at 3.26 and 1 at 3.38 Å)", "Se2": "1 Sc at 2.78 Å, 2 U at 2.94 Å and 3 K (1 at 3.23, 1 at 3.24 and 1 at 3.35 Å)"}, "lowest_mixture_of_other_formulas": [{"formula": "KUSe2", "space_group": "R-3m", "share_of_atoms": 0.667, "formation_energy_eV_per_atom": -1.63, "structure_is_from": "Alexandria"}, {"formula": "KScSe2", "space_group": "R-3m", "share_of_atoms": 0.333, "formation_energy_eV_per_atom": -1.891, "structure_is_by_analogy": true}], "energy_above_that_mixture_meV_per_atom": 11}, "notes_on_the_results": {"notes": ["Through its 6 Se, Sc shares edges with 6 U. Through its 6 Se, U shares edges with 3 Sc and 3 U. That count leaves out K.", "The magnetic order is undecided, since an order that lay near or below parallel spins in rougher runs has no final run on this structure.", "The band gap is direct, at the zone-boundary point k = (0, 1, 0). Both edges of the gap belong to the majority spin. r²SCAN puts the filled 5f levels of uranium too high and the empty ones too low, so the real gap may be much wider than r²SCAN's. Here k is in the reciprocal axes of the conventional cell.", "With spin–orbit coupling it has no gap, as the valence and conduction bands, of both spins together, overlap by at least 0.05 eV."]}, "run_times": {"relaxation_and_ground_state": ["The learned potential PET-OMat, first guess at the structure, which DFT may not use (12 atoms): 13 s on 4 vCPUs (AMD EPYC).", "r²SCAN+rVV10 single point (12 atoms, 30 k-points, spin-polarised): 2.1 min on 4 vCPUs (Intel Xeon).", "r²SCAN+rVV10 single point, 14 runs (spin-polarised): from 47 s (24 atoms, 50 k-points, light settings) to 4.2 min (24 atoms, 60 k-points, light settings) on 16 vCPUs, summing to 27 min.", "r²SCAN+rVV10 relaxation, 2 runs (12 atoms, spin-polarised): 6.7 min (4×4×4 k-mesh, 5 steps) and 8.2 min (108 k-points, 6 steps) on 16 vCPUs (Intel Xeon).", "r²SCAN+rVV10 relaxation (24 atoms, 32 k-points, spin-polarised, 5 steps): 22 min on 32 vCPUs (Intel Xeon).", "r²SCAN+rVV10 single point, 11 runs: from 8 s (12 atoms, 100 k-points, light settings) to 3.6 min (24 atoms, 144 k-points, spin-polarised) on 16 vCPUs (Intel Xeon), summing to 18 min.", "r²SCAN+rVV10 relaxation, with its SCF unconverged (24 atoms, 32 k-points, spin-polarised): 6.5 min on 16 vCPUs (Intel Xeon).", "r²SCAN+rVV10 single point with band energies, 3 runs (12 atoms, spin-polarised): from 22 s (48 k-points, bands at 12 k-points) to 92 s (120 k-points, bands at 197 k-points) on 16 vCPUs (Intel Xeon), summing to 2.9 min.", "r²SCAN+rVV10+SOC single point with band energies (12 atoms, 48 k-points, bands at 12 k-points): 2.7 min on 16 vCPUs (Intel Xeon).", "Together these used 31 vCPU-hours."]}}